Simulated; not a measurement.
{"series": "Capture at the levels of Al_Si–Au_Si in silicon", "what_changes": "the charge", "about": "These values are gathered from the members' own records, and the series may have further members that aren't given here. A pair of members is compared in the methods that have both. The methods disagree on it if two put it in opposite orders, each by more than any stated margin, and it's otherwise too close to tell if one is within that margin. Signs are counted likewise. A percentage is null where the mean size is within the margin. Agreement between methods doesn't show that they're right.", "quantities": [{"quantity": "the level above the valence band, in eV", "methods_and_checks": ["DFT, in supercells of 120 to 224 sites, with the screened hybrid HSE06, r²SCAN with 1/ε∞ of exact exchange (DD-r²SCAN), the middle-range hybrid HISS and plain r²SCAN. Each has its own band edges and its own curves, along the line between the two charges' minima. A small v is a vacancy. HSE06's levels passed their lab check, missing 55 measured ones, mostly in Si, Ge and GaN, by 0.13 eV on average (10% of the gap), while HISS's and r²SCAN's failed it. HSE06's differences within a host missed by 0.14 eV, nearly their own mean size, its only three in oxides were about 0.4 eV too shallow, and no gate oxide or silicon nitride was checked."], "members": [{"member": "(+1/0)", "note": "Its own record has further notes.", "HSE06": 0.15, "DD-r²SCAN": 0.14, "HISS": 0.19, "r²SCAN": 0.06}, {"member": "(0/-1)", "note": "Its own record has further notes.", "HSE06": 0.58, "DD-r²SCAN": 0.58, "r²SCAN": 0.42}, {"member": "(-1/-2)", "note": "It's outside the gap in r²SCAN.", "DD-r²SCAN": 1.01, "HISS": 1.19, "r²SCAN": 0.82}]}, {"quantity": "the mean of the two charges' relaxation energies, in eV", "methods_and_checks": ["DFT, in supercells of 120 to 224 sites, with the screened hybrid HSE06, r²SCAN with 1/ε∞ of exact exchange (DD-r²SCAN), the middle-range hybrid HISS and plain r²SCAN. Each has its own band edges and its own curves, along the line between the two charges' minima. A small v is a vacancy. These missed their lab check: 20 in HSE06, mostly in GaN, were too large by 0.17 eV on average (53% of their mean), as an offset and not a factor, though changes within a host were good to 28%."], "members": [{"member": "(+1/0)", "note": "Its own record has further notes.", "HSE06": 0.07, "DD-r²SCAN": 0.06, "HISS": 0.1, "r²SCAN": 0.02}, {"member": "(0/-1)", "note": "Its own record has further notes.", "HSE06": 0.14, "DD-r²SCAN": 0.13, "HISS": 0.17, "r²SCAN": 0.1}, {"member": "(-1/-2)", "HSE06": 0.14, "DD-r²SCAN": 0.13, "HISS": 0.16, "r²SCAN": 0.1}], "agreement": {"margin": 0.03, "all methods": {"on_each_member's_sign": {"disagree": 0}, "on_each_pair's_order": {"disagree": 0}}, "DD-r²SCAN against HSE06": {"on_each_member's_sign": {"agree": 3, "disagree": 0}, "on_each_pair's_order": {"disagree": 0}, "mean_difference": -0.01, "mean_absolute_difference_as_percent_of_the_mean_size": 8.6, "mean_absolute_difference_in_changes_between_members_as_percent_of_their_mean_size": 0.0}, "HISS against HSE06": {"on_each_member's_sign": {"agree": 3, "disagree": 0}, "on_each_pair's_order": {"disagree": 0}, "mean_difference": 0.0267, "mean_absolute_difference_as_percent_of_the_mean_size": 22.9, "mean_absolute_difference_in_changes_between_members_as_percent_of_their_mean_size": 14.3}, "r²SCAN against HSE06": {"on_each_member's_sign": {"disagree": 0}, "on_each_pair's_order": {"disagree": 0}, "mean_difference": -0.0433, "mean_absolute_difference_as_percent_of_the_mean_size": 37.1, "mean_absolute_difference_in_changes_between_members_as_percent_of_their_mean_size": 14.3}}}, {"quantity": "the classical barrier to capturing an electron, in eV, where the level is in the gap and the curves give one under 2.5"}, {"quantity": "the classical barrier to capturing a hole, in eV, where the level is in the gap and the curves give one under 2.5", "methods_and_checks": ["DFT, in supercells of 120 to 224 sites, with the screened hybrid HSE06, r²SCAN with 1/ε∞ of exact exchange (DD-r²SCAN), the middle-range hybrid HISS and plain r²SCAN. Each has its own band edges and its own curves, along the line between the two charges' minima. A small v is a vacancy. These missed their lab check: half of 16 in HSE06 were 0.12 to 2.3 eV where the measured activation energy is under 0.09, so a high one doesn't show that the real capture is slow."], "members": [{"member": "(+1/0)", "note": "Its own record has further notes. HSE06's, DD-r²SCAN's, HISS's and r²SCAN's rest on an extended curve.", "HSE06": 0.05, "DD-r²SCAN": 0.08, "HISS": 0.02, "r²SCAN": 0.02}, {"member": "(0/-1)", "note": "Its own record has further notes. HSE06's, DD-r²SCAN's, HISS's and r²SCAN's rest on an extended curve."}, {"member": "(-1/-2)", "note": "HSE06's, DD-r²SCAN's and HISS's rest on an extended curve."}]}]}